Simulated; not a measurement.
{"formula": "NbCrP", "space_group": "Pnma", "property": "magnetocrystalline anisotropy and orbital moments", "method": {"name": "r²SCAN with spin–orbit coupling, in the projected form, by second variation, summed by tetrahedra, without the spins' canting", "program": "dft", "known_error": "On 20 ferromagnetic metals in our tests, given their measured structures and orders, it had the measured easy direction for 16 and the anisotropy constant within a factor of two for 10, but another order can reverse its sign. r²SCAN has no unique form for spins that can tilt. On 60 random magnets with small cells, in the DFT code but with smearing, older PAW data and coarser k-meshes, the spin–orbit part in its multicollinear form, which we trust less, differed from the projected form's by a median of 21%, and had the other sign for 6."}, "notes": ["The anisotropy field is 2K/M, the magnetic hardness is √(K/μ₀M²), and the bound on the energy product is for a coercivity as large as that field.", "The anisotropy is for 0 K, and includes the dipolar energy. We haven't tested the orbital moments against measurements.", "The remaining notes are on the crystal's structure and ground state.", "r²SCAN can give a metal moments that are too large, or that the real one lacks, and can choose the wrong order."], "values": {"anisotropy_constant_MJ_per_m3": 0.17, "anisotropy_energy_meV_per_magnetic_atom": 0.044, "easy_axis": "b", "hard_axis": "c", "direction_is_clear_of_the_k_point_error": true, "anisotropy_field_T": 0.81, "magnetic_hardness_parameter": 0.87, "bound_on_the_energy_product_kJ_per_m3": 56, "spin_magnetisation_T": 0.53, "orbital_moments_μB": {"spins along b": {"Nb": -0.005, "Cr": 0.01}, "spins along a": {"Nb": -0.004, "Cr": 0.009}}}, "structure": {"cell": {"a": 6.272, "b": 3.529, "c": 7.395}, "sites": [["Nb", "4c", 0.0303, 0.25, 0.1733], ["Cr", "4c", 0.1429, 0.25, 0.5619], ["P", "4c", 0.2692, 0.25, 0.8703]], "relaxed_in": "r²SCAN", "starting_structure": "a calculated one from the Materials Project"}, "ground_state": {"method": "r²SCAN", "program": "dft", "energy_above_hull_meV_per_atom": 0, "magnetic_order": "ferromagnetic"}, "notes_on_the_results": {"notes": ["Spin–orbit coupling is added to the collinear state by second variation. In r²SCAN the spin moments within atomic spheres are Nb −0.08, Cr 1.78, P −0.03 μB.", "The easiest direction is b. Spins along a cost 0.044 meV per magnetic atom more, and along c, the hardest, 0.155. The barrier between the first two is K = 0.171 MJ/m³, to within about 0.026 from the k-points and how they are summed.", "In meV per magnetic atom, the energy along a less that along b is made of +0.0231 from spin–orbit coupling in second variation with smearing, +0.0134 from removing the smearing and +0.0070 from the dipolar fields between the atoms (without a sample's shape). Half the change in each element's spin–orbit energy is Nb +0.0278, Cr −0.0053, P −0.0008. That splits what two elements cause together equally between them, and would add up to the first part if second order were exact. The shares leave out what removing the smearing adds, so they are at best a rough guide to which element causes the anisotropy.", "Orbital moments are means over a site's atoms, projected on orthogonalised (Löwdin) atomic orbitals, in second variation, and positive where parallel to the atom's spin.", "The dipolar part is summed over the spin density of the run without spin–orbit coupling. It leaves out each atom's field on itself, taking an atom to be all the points that lie nearest to it.", "In its projected form, r²SCAN sees the spin density only along the direction that is being tested, so a tilt of the spins away from that direction has no exchange field. Symmetry lets the spins cant when they lie along some of these directions. The projected form leaves out the energy of that canting, which can exceed the whole anisotropy, and reverse its sign.", "The finest k-mesh has 2,160 points. The directions' energies are summed on it by tetrahedra, which have no smearing but converge more slowly with the k-mesh. The density, the spin and orbital moments and the elements' shares have a Gaussian smearing of 0.1 eV. The PAW data and the cutoff, of 528 eV, are the defaults of the DFT code."]}, "run_times": {"this_property": ["r²SCAN single point (12 atoms, 270 k-points, spin-polarised): 2.0 min on 4 vCPUs (Intel Xeon).", "NumPy and SciPy, dipolar sum over the spin density: 15 s on 4 vCPUs (Intel Xeon).", "r²SCAN single point with force-theorem magnetic anisotropy, continued from the converged state (12 atoms, 270 k-points, 2,160-point k-mesh for the non-self-consistent bands, spin-polarised): 19 min on 4 vCPUs (Intel Xeon).", "Together these used 85 vCPU-minutes."]}}